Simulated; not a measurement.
{"formula": "SrSnO2", "space_group": "Pmmn", "property": "effective masses", "method": {"name": "r²SCAN+rVV10 without spin–orbit coupling or phonons, as the bare bands' conductivity masses, averaged over each edge's carriers at 300 K", "program": "The DFT code and BoltzTraP2 26.3.1", "known_error": "In our tests against HSE06 with spin–orbit coupling, r²SCAN's mean masses were 8% off for the electrons of 12 semiconductors and 13% off for the holes of nine, which were mostly too light."}, "notes": ["The layers lie in the ab plane.", "A carrier's mass is the harmonic mean over directions.", "The distance to the next band is the least at one k-point, among the states within 0.1 eV of the edge.", "Coordinates of k are in the reciprocal axes of the conventional cell.", "The remaining notes are on the crystal's structure and ground state.", "The gap in r²SCAN+rVV10 is typically 20 to 30% too narrow, by our tests."], "caution": "Some of these results are doubtful; see the notes after them.", "structure": {"origin_choice": 2, "cell": {"a": 3.695, "b": 6.104, "c": 7.275}, "sites": [["Sr", "2a", 0.25, 0.25, 0.1135], ["Sn", "2a", 0.25, 0.25, 0.6348], ["O", "4e", 0.25, 0.0142, 0.8195]], "relaxed_in": "r²SCAN+rVV10", "starting_structure": "a calculated one from the Alexandria database"}, "values": {"electron_mass_mₑ": 0.72, "electron_masses_by_direction_mₑ": {"along a": 0.28, "along b": 2.0, "along c": 8.0}, "electron_mass_within_layers_mₑ": 0.5, "electron_density_of_states_mass_mₑ": 4.1, "effective_density_of_conduction_states_at_300_K_per_cm3": 2.1e+20, "conduction_bottom_at": "zone-boundary point k = (0.5, 0.5, 0.5)", "distance_to_the_next_conduction_band_eV": 0.0, "hole_mass_mₑ": 2.0, "hole_masses_by_direction_mₑ": {"along a": 0.83, "along c": 5.6, "along b": 6.5}, "hole_mass_within_layers_mₑ": 1.5, "hole_density_of_states_mass_mₑ": 5.2, "effective_density_of_valence_states_at_300_K_per_cm3": 3e+20, "valence_top_at": "near k = (0.43, 0.02, 0)", "distance_to_the_next_valence_band_eV": 0.0}, "ground_state": {"method": "r²SCAN+rVV10", "program": "dft", "energy_above_hull_meV_per_atom": 187, "magnetic_order": "none"}, "notes_on_the_results": {"notes": ["Two bands meet at the conduction bottom.", "A check of the slopes at some points suggests that the interpolation makes the electrons about 8% too heavy."]}, "run_times": {"this_property": ["r²SCAN+rVV10 single point with band energies, 2 runs (8 atoms, 60 k-points): 6 s (bands at 2 k-points) and 10 s (bands at 69 k-points) on 4 vCPUs (AMD EPYC).", "r²SCAN+rVV10 single point with band energies, 5 runs (8 atoms, 60 k-points): from 6 s (bands at 250 k-points) to 7 s (bands at 320 k-points) on 16 vCPUs (AMD EPYC), summing to 32 s.", "BoltzTraP2, band interpolation and Boltzmann transport (8 atoms, 4 bands, 811 irreducible k-points): 29 s on 4 vCPUs (Intel Xeon).", "Together these used 12 vCPU-minutes."]}}